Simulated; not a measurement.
{"conductor": "NiAl (CsCl type)", "space_group": "Pm-3m (221)", "shape": "a free-standing wire along [111]", "atoms_in_the_bare_cut's_repeat": "Al37Ni37", "nominal_diameter_nm_at_r²SCAN's_lattice": 1.49, "series": ["The wires of NiAl (CsCl type) along [111]"], "about": "The ballistic conductance counts the channels that are open along the current, with the atoms at rest. It's the most that this perfect periodic structure could pass, with ideal contacts, and isn't a resistivity: a real line conducts far less once it's longer than a mean free path, and roughness can scatter its surface's states most.", "method": "Plane-wave PAW DFT in VASP, in r²SCAN, PBEsol and RPBE, at 450 eV, with the datasets Al and Ni, about 11 Å of vacuum and no dipole correction. The structure is r²SCAN's, and in PBEsol and RPBE it's scaled evenly to that method's own bulk volume, without being relaxed again. The self-consistent run, which gives the work function, has a Gaussian smearing of 0.06 eV, and k-points that span 60 Å or more. In its fixed potential we took the bands and their slopes at 39 k-points in r²SCAN, on a mesh that is 3 times as fine near the Fermi level. Our own script then continued each level linearly across its cell of that mesh, found the chemical potential at 300 K, and averaged the number of open channels over the electrons' energies. The bulk's values are calculated likewise, along the same direction. The nominal diameter and cross-section are those of a cylinder that holds the conductor's atoms at the bulk's mean volume for an atom. The excess energy is at 0 K, over as much of the bulk crystal as its atoms make. 1 fΩ m² is 10⁻¹⁵ Ω m², and one quantum is 77.5 µS.", "structure_found_by": "Of the round cuts of about this diameter through the crystal, we took the one that breaks the fewest bonds for its girth and keeps near the formula, by a count of bonds and not by DFT. It keeps r²SCAN's bulk lattice along its axis, in the shortest repeat. PBEsol relaxed all its atoms, both as cut and from a shaken start with no symmetry. The shaken one ended no lower, to within 18 meV, so r²SCAN then relaxed the other. Longer repeats and other packings weren't searched, so it needn't be the lowest form, and a real wire might reconstruct or break up. r²SCAN's relaxation has 0.1 eV of smearing, and k-points that span 40 Å or more. With those it also tried a start with parallel moments and one with mixed signs. No moment of 0.1 μB stayed that lowers the cell by 3 meV, so the final runs start with no spin.", "tests": "Our sums gave free electrons' exact conductance within 1% in one, two and three dimensions, but they can miscount at a node or a small gap, usually upwards, unless the mesh there is very fine. Several metals' bulk conductances are within about 1% of those that a second code, our DFT code, gave by another method, and CoSi's and CuAl2's within 3%. A finer mesh moved most tested bulks' by at most about 1%. In six wires, of Cu, Ru, Mo, NiAl, CoSi and NbAs, a cutoff of 600 eV, 5 Å more vacuum or denser k-points in the self-consistent run moved r²SCAN's conductance by at most 1.3%, its excess energy by 0.2% and its work function by 0.09 eV (2%). Two other settings matter more. ", "lab_check": "The conductance hasn't been checked against measurements. The work functions missed our check, on 24 clean faces of ten elements, in films of 1.5 nm or more, against Derry, Kern and Worth's recommended values (as arXiv:1902.07811 quotes them). On average r²SCAN's were 0.28 eV (5.9%) off, PBEsol's 0.20 eV (4.2%) and RPBE's 0.41 eV (8.7%), mostly too low, where our mark was 5%. Their changes between faces were 38 to 43% off, against a mark of 35%, though about 89% had the right sign.", "results": {"r²SCAN": {"ballistic_conductance_along": {"[111]": {"in_quanta_of_2e2_over_h": 20.2, "per_area_of_the_cross_section_per_fOhm_m2": 0.894, "the_bulk's_per_fOhm_m2": 1.08, "over_the_bulk's": 0.827, "quanta_with_the_chemical_potential_shifted_by_eV": {"-0.2": 13.6, "-0.1": 17.2, "+0.1": 17.7, "+0.2": 15.2}, "conductivity_over_the_bulk's_if_all_states_had_one_lifetime": 0.544}}, "density_of_states_at_the_chemical_potential_per_eV_and_atom_of_the_conductor": 0.572, "the_bulk's_density_of_states": 0.391, "work_function_eV": 4.76, "excess_energy_eV_per_atom": 0.396, "excess_energy_per_nominal_surface_J_m2": 2.02}, "PBEsol": {"lengths_scaled_by": 1.0003, "ballistic_conductance_along": {"[111]": {"in_quanta_of_2e2_over_h": 20.6, "per_area_of_the_cross_section_per_fOhm_m2": 0.913, "the_bulk's_per_fOhm_m2": 1.08, "over_the_bulk's": 0.842, "quanta_with_the_chemical_potential_shifted_by_eV": {"-0.2": 14.0, "-0.1": 18.6, "+0.1": 18.3, "+0.2": 16.0}, "conductivity_over_the_bulk's_if_all_states_had_one_lifetime": 0.583}}, "density_of_states_at_the_chemical_potential_per_eV_and_atom_of_the_conductor": 0.541, "the_bulk's_density_of_states": 0.401, "work_function_eV": 4.75, "excess_energy_eV_per_atom": 0.4, "excess_energy_per_nominal_surface_J_m2": 2.04}, "RPBE": {"lengths_scaled_by": 1.0186, "ballistic_conductance_along": {"[111]": {"in_quanta_of_2e2_over_h": 21.5, "per_area_of_the_cross_section_per_fOhm_m2": 0.916, "the_bulk's_per_fOhm_m2": 1.05, "over_the_bulk's": 0.876, "quanta_with_the_chemical_potential_shifted_by_eV": {"-0.2": 13.8, "-0.1": 18.5, "+0.1": 18.3, "+0.2": 16.7}, "conductivity_over_the_bulk's_if_all_states_had_one_lifetime": 0.612}}, "density_of_states_at_the_chemical_potential_per_eV_and_atom_of_the_conductor": 0.556, "the_bulk's_density_of_states": 0.425, "work_function_eV": 4.56, "excess_energy_eV_per_atom": 0.329, "excess_energy_per_nominal_surface_J_m2": 1.62}}, "agreement_on_the_conductance_per_area": {"[111]": {"range_across_methods_as_percent_of_their_mean": 2, "it_is": "below the bulk's in every method"}}, "inside_the_wire": {"about": "In r²SCAN. The shares of the conductance along [111] weigh each state by its projections on the atoms' spheres, which favour d orbitals.", "a_bond_joins_atoms_of_the_ideal_cut_within_A": 2.97, "percent_of_the_bulk's_bonds_lost": 16, "mean_change_in_a_bond's_length_percent": -0.8, "widest_distance_across_between_nuclei_A": 13.8, "percent_of_atoms_that_lost_a_bond": 49, "percent_of_the_conductance_on_those": 47}, "structure_in_r²SCAN": {"repeat_A": [[4.9564, 0.0, 0.0]], "currents'_directions": {"[111]": [1.0, 0.0, 0.0]}, "atoms_A": [["Ni", 0.0, 6.25, 10.825], ["Al", 2.478, 6.25, 10.825], ["Ni", 3.288, 7.407, 12.829], ["Ni", 1.668, 8.563, 10.826], ["Ni", 1.668, 5.094, 12.829], ["Ni", 3.288, 7.406, 8.822], ["Ni", 3.288, 3.937, 10.825], ["Ni", 1.668, 5.093, 8.822], ["Al", 0.811, 7.401, 12.82], ["Al", 4.146, 8.553, 10.825], ["Al", 4.146, 5.099, 12.819], ["Al", 0.811, 7.401, 8.831], ["Al", 0.811, 3.947, 10.825], ["Al", 4.146, 5.099, 8.831], ["Ni", 0.0, 9.728, 12.834], ["Ni", 0.0, 6.25, 14.842], ["Ni", 0.0, 9.729, 8.817], ["Ni", 0.0, 2.771, 12.834], ["Ni", 0.0, 6.25, 6.809], ["Ni", 0.0, 2.772, 8.817], ["Al", 2.478, 9.736, 12.838], ["Al", 2.478, 6.25, 14.85], ["Al", 2.478, 6.25, 6.8], ["Al", 2.478, 2.764, 8.813], ["Al", 2.478, 9.736, 8.813], ["Al", 2.478, 2.764, 12.838], ["Ni", 1.605, 8.541, 14.794], ["Ni", 3.352, 10.832, 10.825], ["Ni", 3.352, 3.959, 14.793], ["Ni", 1.605, 8.541, 6.857], ["Ni", 1.605, 1.668, 10.825], ["Ni", 3.352, 3.959, 6.857], ["Al", 4.094, 8.549, 14.808], ["Al", 0.863, 10.848, 10.825], ["Al", 0.863, 3.951, 14.808], ["Al", 4.094, 1.652, 10.825], ["Al", 0.863, 3.951, 6.843], ["Al", 4.094, 8.549, 6.843], ["Al", 4.14, 12.16, 12.885], ["Ni", 3.29, 10.843, 14.767], ["Ni", 1.666, 11.96, 12.832], ["Ni", 3.29, 7.367, 16.773], ["Ni", 1.667, 11.96, 8.819], ["Ni", 1.667, 5.133, 16.773], ["Ni", 1.667, 1.657, 14.767], ["Ni", 3.29, 7.367, 4.877], ["Ni", 3.29, 0.54, 12.832], ["Ni", 1.667, 5.133, 4.877], ["Ni", 3.29, 0.541, 8.819], ["Ni", 1.667, 1.657, 6.884], ["Al", 0.816, 10.988, 14.914], ["Al", 0.816, 7.421, 16.973], ["Al", 4.14, 12.16, 8.766], ["Al", 4.14, 5.079, 16.973], ["Al", 0.816, 10.989, 6.737], ["Al", 4.14, 1.511, 14.914], ["Al", 0.816, 7.421, 4.678], ["Al", 0.816, 0.34, 12.885], ["Al", 4.14, 5.079, 4.678], ["Al", 0.816, 0.34, 8.766], ["Al", 4.14, 1.512, 6.737], ["Ni", 3.29, 10.843, 6.884], ["Ni", -0.073, 9.618, 16.658], ["Ni", 0.073, 2.882, 4.992], ["Al", 2.5, 13.143, 10.825], ["Al", 2.5, 2.803, 4.856], ["Ni", 0.073, 12.985, 10.825], ["Ni", 0.073, 2.883, 16.658], ["Ni", -0.073, 9.617, 4.993], ["Ni", -0.073, -0.485, 10.825], ["Al", 2.457, 9.697, 16.795], ["Al", 2.5, 2.803, 16.795], ["Al", 2.457, -0.643, 10.825], ["Al", 2.457, 9.697, 4.856]]}, "run_times": ["r²SCAN relaxation of a bulk crystal, in VASP, 2 runs (2 atoms): 11 to 27 s each on 16 vCPUs (AMD EPYC).", "r²SCAN bands of a bulk crystal, in VASP (2 atoms): 209 s on 16 vCPUs (AMD EPYC).", "PBEsol relaxation of a bulk crystal, in VASP, 2 runs (2 atoms): 7 to 8 s each on 16 vCPUs (AMD EPYC).", "PBEsol bands of a bulk crystal, in VASP (2 atoms): 84 s on 16 vCPUs (AMD EPYC).", "RPBE relaxation of a bulk crystal, in VASP, 2 runs (2 atoms): 8 to 10 s each on 16 vCPUs (AMD EPYC).", "RPBE bands of a bulk crystal, in VASP (2 atoms): 85 s on 16 vCPUs (AMD EPYC).", "PBEsol relaxation of a wire, in VASP, 2 runs (74 atoms): 3,938 to 4,057 s each on 32 vCPUs (AMD EPYC).", "r²SCAN relaxation of a wire, in VASP (74 atoms): 2,897 s on 32 vCPUs (AMD EPYC).", "r²SCAN single point of a wire, in VASP, 2 runs (74 atoms): 3,632 to 6,635 s each on 32 vCPUs (AMD EPYC).", "r²SCAN bands of a wire, in VASP (74 atoms): 10,619 s on 32 vCPUs (AMD EPYC).", "r²SCAN single point of a bulk crystal, in VASP (2 atoms): 45 s on 16 vCPUs (AMD EPYC).", "PBEsol bands of a wire, in VASP (74 atoms): 5,993 s on 32 vCPUs (AMD EPYC).", "PBEsol single point of a bulk crystal, in VASP (2 atoms): 23 s on 16 vCPUs (Intel Xeon).", "RPBE bands of a wire, in VASP (74 atoms): 5,753 s on 32 vCPUs (AMD EPYC).", "RPBE single point of a bulk crystal, in VASP (2 atoms): 45 s on 16 vCPUs (AMD EPYC)."]}